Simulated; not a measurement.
{"formula": "Sr2Zn2As3", "space_group": "C2/m", "property": "point defect", "of": {"defect": "Te on As's site", "site": ["As", "4i", 0.3498, 0, 0.7059]}, "method": {"name": "DD-RSH-CAM supercell at one k-point, with the atoms held where r²SCAN left them after a search in PBEsol, and corrected for its size", "program": "VASP 6.6.1, with our DFT code for the band gap and the permittivities, and pydefect 0.10.1 for the correction", "known_error": "Seventeen donors' levels were 0.19 eV from measured ones on average, but the six deeper than 0.1 eV were 0.4 off and the worst 1.7."}, "notes": ["Those differ slightly, which adds to the error of any difference between the runs, and can by itself fail a check.", "Charges from +1 to −1 were calculated, in a supercell of 56 atoms whose images lie 10.4 Å apart. There, at one mean-value k-point, away from Γ, VASP relaxed twelve defect structures with PBEsol, and then, with r²SCAN, the best at each charge that the defect held. A relaxation stops, often at its first step in the second functional, once it is predicted to gain under 4 meV more in the first or 8 meV in the second, and that gain is counted. One that runs out of steps may have up to 50 meV left. The size correction (after Kumagai and Oba) uses a static permittivity of 16.5 to 18.8 by axis, from our DFT code's perturbation theory with r²SCAN. That functional gives this crystal a direct gap of only 0.40 eV, so the permittivity is a rough one, from a coarse k-mesh that avoids the points of high symmetry. Of three sites it is on the one that is lowest at a charge of +1, by 0.35 and 0.44 eV in PBEsol. Its other charges were started only there, and on another site its levels may differ.", "Only the nearest neighbours are listed, so longer bonds may be left out.", "A shallow level's depth isn't the hybrid's own, since the model takes its mass and permittivity from the study in r²SCAN."], "caution": "Some of these results are doubtful; see the notes after them.", "structure": {"cell": {"a": 16.28, "b": 4.28, "c": 11.967, "beta": 126.31}, "sites": [["Sr", "4i", 0.1069, 0, 0.4505], ["Sr", "4i", 0.2337, 0, 0.8369], ["Zn", "4i", 0.0879, 0, 0.1493], ["Zn", "4i", 0.4618, 0, 0.187], ["As", "4i", 0.109, 0, 0.9563], ["As", "4i", 0.3498, 0, 0.7059], ["As", "4i", 0.4252, 0, 0.3751]], "relaxed_in": "r²SCAN", "starting_structure": "a measured one from the Crystallography Open Database"}, "values": {"host_band_gap_eV": 0.68, "stable_charges": [1, 0], "transition_levels": [{"charges": "+1/0", "above_valence_band_eV": 0.67, "below_conduction_band_eV": 0.01, "kind": "shallow donor"}]}, "ground_state": {"method": "r²SCAN", "program": "our DFT code", "energy_above_hull_meV_per_atom": 0, "magnetic_order": "none"}, "notes_on_the_results": {"notes": ["VASP then ran DD-RSH-CAM on two of the defect's structures and on the perfect cell, with the atoms held. Those are the states that were stable in r²SCAN or might become so, and the hybrid hasn't tested any other charge. The valence-band top is the perfect cell's highest level, moved by r²SCAN's step from its k-point to the true top, and the gap of 0.7 eV is DD-RSH-CAM's by our DFT code. DD-RSH-CAM's share of exact exchange falls from 100% at short range to 9% at long range, which is the inverse of the crystal's electronic permittivity, and is half way between at 0.4 Å.", "As the Fermi level rises through the gap, the defect's charge goes from +1 to 0. (+1/0) is shallow: no deeper state of its electron was found, and a hydrogen-like model with a calculated band mass of 0.23 free-electron masses binds it by roughly 0.01 eV. No negative state was found to be stable in the gap.", "Counting from the valence-band top, the study from r²SCAN's energies, in HSE06's gap of 0.7 eV, has (+1/0) shallow, about 0.01 eV from the conduction-band bottom by a hydrogen-like model.", "At a charge of +1, it has 3 Zn at 2.77 to 2.85 Å and 4 Sr at 3.18 to 3.36 Å, where As had 3 Zn at 2.53 to 2.56 Å and 4 Sr at 3.09 to 3.27 Å.", "In DD-RSH-CAM some of the charge is in a band at a charge of 0, so that state is left out.", "At a charge of −1 the extra electrons spread widely from each of the search's usual starting structures that settled in PBEsol, whose conduction band lies too low. So four distorted starting structures were relaxed again at a k-point where that band lies 0.26 eV higher. None gave a settled structure with those electrons localised in the gap. A DX centre isn't ruled out.", "These further numbers aren't settled. A state at a charge of 0 isn't counted, since some of the charge is in a band. If it is counted, then by DD-RSH-CAM's own states, at +1 and 0, (+1/0) lies 0.09 eV inside the conduction band. The energy of so spread an electron depends on the cell. At its one k-point, the perfect crystal's lowest empty level lies 0.42 eV above the conduction-band bottom, and the electron gains up to 0.15 eV by exchange with itself.", "The remaining notes are on the crystal's structure and ground state.", "In r²SCAN, a gap as narrow as this crystal's is often half the real one, or less."]}, "run_times": {"this_property": ["Our DFT code, r²SCAN DFPT permittivity and Born charges with their ground state (14 atoms, 120 k-points, further k-points of its own for the field's response): 4.2 min on 16 vCPUs (AMD EPYC).", "Our DFT code, RPA@r²SCAN dielectric matrix at one q-point with its ground state (14 atoms, 3 k-points, 1,401 empty bands, 150 eV screening cutoff): 41 s on 16 vCPUs (AMD EPYC).", "Our DFT code, DD-RSH-CAM single point (14 atoms, 54 k-points): 4.3 min on 16 vCPUs (AMD EPYC).", "Our DFT code, DD-RSH-CAM's screened stand-in single point with band energies (14 atoms, 54 k-points, bands at 6 k-points): 5.7 min on 16 vCPUs (AMD EPYC).", "Our DFT code, r²SCAN single point (14 atoms, 36 k-points): 15 s on 4 vCPUs (AMD EPYC).", "Our DFT code, HSE06 single point with band energies (14 atoms, 54 k-points, bands at 6 k-points): 5.1 min on 16 vCPUs (AMD EPYC).", "Our DFT code, r²SCAN single point with band energies (14 atoms, 81 k-points, bands at 4 k-points): 19 s on 4 vCPUs (AMD EPYC).", "Our DFT code, r²SCAN DFPT permittivity and Born charges with their ground state (14 atoms, 30 k-points): 3.9 min on 16 vCPUs (AMD EPYC).", "Our DFT code, r²SCAN DFPT Γ-point phonons with their ground state (14 atoms, 30 k-points): 14 min on 16 vCPUs (AMD EPYC).", "pydefect, finite-size charge corrections, 12 runs: 2 to 5 s each on 4 vCPUs, summing to 28 s.", "Its runs, timed or not, include those on the perfect crystal, and the semilocal search for the defect's structures."]}}